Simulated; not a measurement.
{"formula": "BaCuAl", "space_group": "P2_13", "property": "orbital make-up of the electronic states", "method": {"name": "r²SCAN, with Löwdin's projections of the states", "program": "our DFT code", "known_error": "In our tests on 61 crystals, our DFT code and VASP agreed within 0.05 eV on a centre and 1 point on a share nine times in ten, but another choice of orbitals often changes a share by 10 to 60% of itself, and typically moves a centre by 0.1 eV, or by 0.3 for an early metal's d and 0.7 for a metal's p."}, "notes": ["Our DFT code projects the states on free atoms' orbitals, made orthogonal by Löwdin's method, and our own script averages over energy, so counts and shares are approximate.", "A shell's centre is the mean energy of the middle 80% of its filled states, over all its element's atoms, and its marks are the means around their 10% and 90% points. Its count includes its share of the bonds, so a formally empty shell has one too.", "Energies are from the Fermi level, and states are counted down to −12 eV, or −17 for Ba 5p and Al 3p. A shell may have gaps between its marks, so its centre is a mean and needn't be a level. Weight in a distant band can pull a mark far out, and the centre too.", "Densities of states are of both spins, and are converged to about 5%, except beside narrow peaks and in dips. Those at the Fermi level are averaged over about 0.1 eV, so beside a steep edge they take in its tail.", "The rest of the states lies in shells that aren't named, such as most elements' outer s, or in no orbital, as between the atoms. Most metals' empty p shells aren't projected on, so their neighbours' counts and shares take in part of that weight.", "The empty d shell of Ba is projected on for the shares, and not for the counts.", "The d shell of Ba is wide enough to take in part of the neighbours' states, so its weight at the Fermi level can be too high.", "These states are calculated without spin–orbit coupling, which would split Ba 5p."], "structure": {"cell": {"a": 6.838}, "sites": [["Ba", "4a", 0.1011, 0.1011, 0.1011], ["Cu", "4a", 0.8405, 0.8405, 0.8405], ["Al", "4a", 0.4014, 0.4014, 0.4014]], "relaxed_in": "r²SCAN", "starting_structure": "a calculated one from the Alexandria database"}, "values": {"filled_shells": {"Ba 5p": {"electrons_per_atom": 6.0, "centre_eV": -13.88, "lower_mark_eV": -14.1, "upper_mark_eV": -13.6}, "Cu 3d": {"electrons_per_atom": 9.8, "centre_eV": -3.21, "lower_mark_eV": -3.5, "upper_mark_eV": -2.9}, "Al 3p": {"electrons_per_atom": 2.9, "centre_eV": -1.67, "lower_mark_eV": -4.9, "upper_mark_eV": -0.3}}, "states_at_the_fermi_level_per_eV_per_atom": 0.23, "mean_states_per_eV_per_atom_in_ranges_from_the_fermi_level": {"−1.5 to 0 eV": 0.59, "−0.3 to 0 eV": 0.48, "0 to 0.3 eV": 0.15, "0 to 1.5 eV": 0.64}, "shares_at_the_fermi_level_percent": {"Ba 5d": 45, "Al 3p": 38, "Cu 3d": 4, "the rest": 13}, "states_at_the_fermi_level_per_eV_per_atom_of_its_element": {"Ba 5d": 0.31, "Cu 3d": 0.029, "Al 3p": 0.26}}, "ground_state": {"method": "r²SCAN", "program": "our DFT code", "energy_above_hull_meV_per_atom": 36, "magnetic_order": "none"}, "notes_on_the_results": {"notes": ["Within 1.5 eV of the Fermi level the density of states, per eV and atom and averaged over about 0.1 eV, is highest (0.99) at +0.60 eV. Within 1.5 eV of the Fermi level it is lowest (0.15) at +0.15 eV."]}, "run_times": {"this_property": ["Our DFT code, r²SCAN single point with density of states, 2 runs (12 atoms, 5×5×5 k-mesh, 10×10×10 k-mesh for the density of states): 25 to 26 s each on 16 vCPUs (AMD EPYC).", "Of these, the runs added for the analysis of the shells (methods run: r²SCAN) used 6.9 vCPU-minutes.", "Of these, the runs added for the analysis of the Fermi level (methods run: r²SCAN) used 6.7 vCPU-minutes.", "A calculation may also rest on runs that weren't added for it."]}}